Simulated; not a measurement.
{"formula": "Cs3Y2Br9", "space_group": "R-3c", "property": "effective masses", "method": {"name": "r²SCAN+rVV10 without spin–orbit coupling or phonons, as the bare bands' conductivity masses, averaged over each edge's carriers at 300 K", "program": "The DFT code and BoltzTraP2 26.3.1"}, "notes": ["A carrier's mass is the harmonic mean over directions.", "The distance to the next band is the least at one k-point, among the states within 0.1 eV of the edge.", "A density-of-states mass gives the effective density of states at 300 K, and can lie under the conductivity mass where a band isn't parabolic.", "The remaining notes are on the crystal's structure and ground state.", "The gap of a halide in r²SCAN+rVV10 is typically 25 to 35% too narrow, by our tests."], "caution": "Some of these results are doubtful; see the notes after them.", "structure": {"cell": {"a": 13.521, "c": 19.125}, "sites": [["Cs", "18e", 0.3379, 0, 0.25], ["Y", "12c", 0, 0, 0.149], ["Br", "18e", 0.8408, 0, 0.25], ["Br", "36f", 0.0064, 0.1805, 0.4157]], "relaxed_in": "r²SCAN+rVV10", "starting_structure": "a measured one from the Crystallography Open Database"}, "values": {"electron_mass_mₑ": 4.4, "electron_masses_by_direction_mₑ": {"in the ab plane": 14, "along c": 1.8}, "electron_density_of_states_mass_mₑ": 4.9, "effective_density_of_conduction_states_at_300_K_per_cm3": 2.7e+20, "conduction_bottom_at": "Γ", "distance_to_the_next_conduction_band_eV": 0.0, "hole_mass_mₑ": 1.9, "hole_masses_by_direction_mₑ": {"in the ab plane": 1.8, "along c": 2.4}, "hole_density_of_states_mass_mₑ": 1.7, "effective_density_of_valence_states_at_300_K_per_cm3": 5.4e+19, "valence_top_at": "Γ", "distance_to_the_next_valence_band_eV": 0.06}, "ground_state": {"method": "r²SCAN+rVV10", "program": "dft", "energy_above_hull_meV_per_atom": 0, "magnetic_order": "none"}, "notes_on_the_results": {"on_the_method": {"known_error": "We have no test on bands as narrow as its electrons', whose masses depend strongly on the functional, and whose real carriers often hop as small polarons, while in our tests the holes' masses of nine semiconductors were 13% off HSE06's."}}, "run_times": {"this_property": ["r²SCAN+rVV10 single point with band energies, 6 runs (28 atoms, 3×3×3 k-mesh): from 12 s (bands at 12 k-points) to 91 s (bands at 320 k-points) on 16 vCPUs (AMD EPYC), summing to 4.6 min.", "BoltzTraP2, band interpolation and Boltzmann transport (28 atoms, 19 bands, 185 irreducible k-points): 9 s on 4 vCPUs (AMD EPYC).", "Together these used 74 vCPU-minutes."]}}